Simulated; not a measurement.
{"formula": "Y2Pt3AgGe4", "space_group": "P-4m2", "property": "Bader charges", "method": {"name": "r²SCAN, with Bader's analysis of the density", "program": "our DFT code", "known_error": "In our tests on over 100 crystals, our DFT code's and VASP's mean charges of an element differed by 0.01 e in the median, and by about 0.3 e at most, in perchlorates, where our DFT code's match a calculation with all the electrons."}, "notes": ["Sites are numbered by element in the order of the structure's list, and are given only where an element's atoms differ by 0.05 e or more.", "A Bader charge is not an oxidation state: in a salt it's usually smaller, and in an alloy it also counts how the atoms share the space.", "Our own script averages the atoms' charges, and gives any maximum of the density on a bond between two like atoms of a non-metal or metalloid to those atoms.", "Electrons between the atoms, as in an electride, count as an atom's unless the density has a maximum there.", "The values leave out spin–orbit coupling."], "values": {"mean_charges_e": {"Y": 1.81, "Pt": -1.33, "Ag": -0.27, "Ge": 0.16}, "charges_of_unlike_sites_e": {"Pt1": -1.1, "Pt2": -1.44, "Ge1": 0.35, "Ge2": 0.34, "Ge3": -0.03}, "mean_basin_volumes_Å3": {"Y": 16.0, "Pt": 23.9, "Ag": 18.4, "Ge": 16.3}}, "structure": {"cell": {"a": 4.274, "c": 10.251}, "sites": [["Y", "2g", 0, 0.5, 0.2512], ["Pt", "1a", 0, 0, 0], ["Pt", "2g", 0, 0.5, 0.6244], ["Ag", "1b", 0.5, 0.5, 0], ["Ge", "1c", 0.5, 0.5, 0.5], ["Ge", "1d", 0, 0, 0.5], ["Ge", "2g", 0, 0.5, 0.8605]], "relaxed_in": "r²SCAN", "starting_structure": "a calculated one from the Alexandria database"}, "ground_state": {"method": "r²SCAN", "program": "our DFT code", "energy_above_hull_meV_per_atom": 44, "magnetic_order": "none"}, "run_times": {"this_property": ["Our DFT code, r²SCAN single point with Bader charges (10 atoms, 486 k-points): 37 s on 4 vCPUs (AMD EPYC)."]}}